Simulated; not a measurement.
{"formula": "HfPdPt2", "space_group": "P4/mmm", "property": "relaxed structure and formation energy", "method": {"name": "r²SCAN", "program": "our DFT code", "known_error": "On alloys and other crystals with few anions or none in our tests, it missed measured formation enthalpies by 0.05 eV per atom and volumes by 1.5% on average. Its competing phases and elements may have used any of our builds. Put on one zero, their energies agreed within 0.13 meV per atom in nine of ten, but about one magnetic run in fifty ended in another state."}, "notes": ["A learned potential took the relaxation's first steps, and DFT finished it. No distortion of lower symmetry was looked for, except any that an order of spins or orbitals brings, so the crystal may be unstable against one.", "The values with spin–orbit coupling rest on a further run, with no atom moved. All the others leave it out. In our tests on six compounds, our DFT code and VASP differed by 0.01 eV per atom on average in the coupling's effect on the formation energy.", "The hull is built from a list of measured and predicted phases of these elements, in the same method. Most of those were relaxed by a learned potential and then loosely by DFT, which in a few left the potential's cell as it was.", "In our tests the cohesive energies of 22 transition metals missed by 0.4 eV per atom on average, and a compound carries its elements' errors in proportion.", "The states at the Fermi level are averaged over about 0.1 eV.", "The formation energy is relative to hcp Hf, fcc Pd (ferromagnetic in r²SCAN, unlike the real metal; the moments lower that metal by about 10 meV per Pd atom) and fcc Pt.", "Our list of phases has no other structure of this formula, so none was compared."], "structure": {"cell": {"a": 4.01, "c": 3.973}, "sites": [["Hf", "1a", 0, 0, 0], ["Pd", "1c", 0.5, 0.5, 0], ["Pt", "2e", 0, 0.5, 0.5]], "relaxed_in": "r²SCAN", "before_relaxation": {"source": "a calculated one from the Open Quantum Materials Database", "space_group": "P4/mmm", "cell": {"a": 4.036, "c": 3.987}, "sites": [["Hf", "1a", 0, 0, 0], ["Pd", "1c", 0.5, 0.5, 0], ["Pt", "2e", 0, 0.5, 0.5]]}}, "values": {"formation_energy_eV_per_atom": -1.077, "energy_above_hull_meV_per_atom": 0, "cohesive_energy_eV_per_atom": 6.53, "band_gap_eV": 0.0, "states_at_fermi_level_per_eV_per_atom": 0.08, "unenhanced_sommerfeld_coefficient_mJ_per_K2_per_mol_of_atoms": 0.2, "density_g_per_cm3": 17.55, "volume_Å3_per_atom": 15.97, "magnetic_order": "none", "formation_energy_with_spin_orbit_eV_per_atom": -1.06, "band_gap_with_spin_orbit_eV": 0.0, "states_at_fermi_level_with_spin_orbit_per_eV_per_atom": 0.07, "dimensions_of_bonding": 3, "is_polar": false, "nearest_neighbours_Å": {"Hf–Pt": 2.82, "Pd–Pt": 2.82}, "neighbours": {"Hf": "8 Pt at 2.82 Å and 4 Pd at 2.84 Å [cuboctahedron]", "Pd": "8 Pt at 2.82 Å and 4 Hf at 2.84 Å [cuboctahedron]", "Pt": "4 Hf at 2.82 Å, 4 Pd at 2.82 Å and 4 Pt at 2.84 Å [cuboctahedron]"}, "shortest_distances_of_other_pairs_Å": {"Hf–Hf": 3.97, "Pd–Pd": 3.97}, "lowest_mixture_of_other_formulas": [{"formula": "Hf2PdPt5", "space_group": "Pbam", "share_of_atoms": 0.5, "formation_energy_eV_per_atom": -1.112, "structure_is_from": "Alexandria"}, {"formula": "Hf2Pd3Pt3", "space_group": "Pmmm", "share_of_atoms": 0.5, "formation_energy_eV_per_atom": -1.03, "structure_is_from": "OQMD"}], "energy_above_that_mixture_meV_per_atom": -6}, "notes_on_the_results": {"notes": ["The relaxed crystal is itself among the listed phases, one from OQMD.", "No lower state came from starting with parallel spins."]}, "run_times": {"relaxation_and_ground_state": ["The learned potential PET-MAD, first guess at the structure, which DFT may not use (4 atoms): 11 s on 4 vCPUs (Intel Xeon).", "Our DFT code, r²SCAN single point, 4 runs (4 atoms): from 6 s (490 k-points, light settings) to 8 s (490 k-points, spin-polarised, light settings) on 4 vCPUs (AMD EPYC), summing to 29 s.", "Our DFT code, r²SCAN relaxation (4 atoms, 588 k-points, 6 steps): 12 s on 4 vCPUs (AMD EPYC).", "Our DFT code, r²SCAN relaxation (4 atoms, 3,168 k-points, 4 steps): 11 s on 16 vCPUs (AMD EPYC).", "Our DFT code, r²SCAN single point with band energies (4 atoms, 686 k-points, bands at 307 k-points): 13 s on 4 vCPUs (AMD EPYC).", "Our DFT code, r²SCAN single point with density of states (4 atoms, 2,000 k-points): 16 s on 4 vCPUs (AMD EPYC).", "Our DFT code, r²SCAN+SOC single point with density of states (4 atoms, 2,000 k-points): 22 s on 16 vCPUs (AMD EPYC).", "Together these used 14 vCPU-minutes."]}}